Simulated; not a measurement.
{"formula": "Ba5(PO4)3F", "space_group": "P6_3/m", "property": "spin–orbit splittings at the band edges", "method": {"name": "r²SCAN with spin–orbit coupling", "program": "dft", "known_error": "In our tests on 11 semiconductors with no atom heavier than tellurium, r²SCAN's split-off energies were typically 5% under the measured ones (in Carrier and Wei, arXiv:cond-mat/0403409), while its gaps are usually too narrow, and its spin splittings have had only one test against measurement (Sakano et al., arXiv:1205.3005)."}, "notes": ["The bands, and so the gap, were made self-consistent with spin–orbit coupling, with no atom moved.", "The crystal has an inversion, which with time reversal keeps every level twofold, so no band's spins are split.", "The remaining notes are on the crystal's structure and ground state.", "The gap in r²SCAN is typically 20 to 30% too narrow, by our tests."], "structure": {"cell": {"a": 10.186, "c": 7.757}, "sites": [["Ba", "4f", "1/3", "2/3", 0.0001], ["Ba", "6h", 0.2597, 0.0193, 0.25], ["P", "6h", 0.0339, 0.6317, 0.25], ["O", "6h", 0.1194, 0.5417, 0.25], ["O", "6h", 0.4797, 0.3406, 0.25], ["O", "12i", 0.0812, 0.734, 0.0881], ["F", "2a", 0, 0, 0.25]], "relaxed_in": "r²SCAN", "starting_structure": "a calculated one from the Alexandria database"}, "values": {"r²SCAN_gap_without_the_coupling_eV": 5.87, "r²SCAN_gap_with_the_coupling_eV": 5.87, "valence_top_at": "M", "conduction_bottom_at": "Γ", "valence_spin_splitting_meV": 0, "valence_spin_splitting_coefficient_α_eV_Å": 0, "conduction_spin_splitting_meV": 0, "conduction_spin_splitting_coefficient_α_eV_Å": 0}, "ground_state": {"method": "r²SCAN", "program": "dft", "energy_above_hull_meV_per_atom": 0, "magnetic_order": "none"}, "notes_on_the_results": {"notes": ["Without the coupling, neither edge is a threefold level that lies clear of the other bands, so no split-off energy is given."]}, "run_times": {"this_property": ["r²SCAN+SOC single point with band energies (42 atoms, 3×3×3 k-mesh, with a search for the band edges over many further k-points): 39 s on 16 vCPUs (AMD EPYC)."]}}